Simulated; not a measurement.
{"formula": "Rb3Tl3PbCl8", "space_group": "R-3m", "property": "band gap", "method": {"name": "HSE06, without phonons or spin–orbit coupling, but for the values that name the coupling", "program": "dft", "known_error": "In our tests on ten halides of Tl or Pb, HSE06 without spin–orbit coupling missed the measured gap by 0.3 eV on average, either way."}, "notes": ["The change that spin–orbit coupling makes to the gap is from HSE06 made self-consistent with it.", "In our tests on five halides of Tl or Pb, HSE06's gap with the coupling was 0.4 to 1.0 eV narrower than the measured one.", "Coordinates of k are in the reciprocal axes of the conventional cell."], "values": {"band_gap_eV": 4.48, "gap_type": "direct", "valence_top_at": "zone-boundary point k = (0, 0, 1.5)", "conduction_bottom_at": "zone-boundary point k = (0, 0, 1.5)", "least_direct_gap_eV": 4.48, "band_gap_with_spin_orbit_eV": 4.18, "least_direct_gap_with_spin_orbit_eV": 4.18}, "structure": {"cell": {"a": 9.007, "c": 22.769}, "sites": [["Rb", "9d", 0.5, 0, 0.5], ["Tl", "9e", 0.5, 0, 0], ["Pb", "3a", 0, 0, 0], ["Cl", "6c", 0, 0, 0.2515], ["Cl", "18h", 0.1511, 0.8489, 0.0744]], "relaxed_in": "r²SCAN+rVV10", "starting_structure": "a calculated one from the Alexandria database"}, "ground_state": {"method": "r²SCAN+rVV10", "program": "dft", "energy_above_hull_meV_per_atom": 47, "band_gap_eV": 3.87, "band_gap_with_spin_orbit_eV": 3.57, "magnetic_order": "none"}, "run_times": {"this_property": ["HSE06 single point (15 atoms, 2×2×2 k-mesh): 13 s on 16 vCPUs (Intel Xeon).", "HSE06 single point with band energies (15 atoms, 2×2×2 k-mesh, bands at 1 k-point): 12 s on 16 vCPUs (Intel Xeon).", "HSE06+SOC single point with band energies (15 atoms, 2×2×2 k-mesh, bands at 1 k-point): 46 s on 32 vCPUs (Intel Xeon).", "Together these used 31 vCPU-minutes."]}}